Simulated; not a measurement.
{"formula": "Mg2FeIr5B2", "space_group": "P4/mbm", "property": "relaxed structure and formation energy", "method": {"name": "r²SCAN", "program": "our DFT code", "known_error": "On magnetic metals in our tests, it missed measured formation enthalpies by 0.08 eV per atom and volumes by 2% on average. Its competing phases and elements may have used one too. Put on one zero, their energies agreed within 0.13 meV per atom in nine of ten, but about one magnetic run in fifty ended in another state."}, "notes": ["A learned potential took the relaxation's first steps, and DFT finished it. No distortion of lower symmetry was looked for, except any that an order of spins or orbitals brings, so the crystal may be unstable against one.", "The values with spin–orbit coupling rest on a further run, with no atom moved and the spins started along c. All the others leave it out. In our tests on six compounds, our DFT code and VASP differed by 0.01 eV per atom on average in the coupling's effect on the formation energy.", "The hull is built from a list of measured and predicted phases of these elements, in the same method. Most of those were relaxed by a learned potential and then loosely by DFT, which in a few left the potential's cell as it was.", "In our tests the cohesive energies of 22 transition metals missed by 0.4 eV per atom on average, and a compound carries its elements' errors in proportion.", "The states at the Fermi level are averaged over about 0.1 eV.", "A label such as Ir1 counts that element's sites, in the structure's order.", "Our list of phases has no other structure of this formula, so none was compared.", "r²SCAN puts the magnetic metals Cr, Fe and Co too low in energy beside many of their compounds, so one that has been made can seem unstable, most of all where that element is among its competing phases. In our tests, the formation energies of CoSb, Co₂P, Zr₂Co, HfCo₂, FeGe, FeSi and Cr₃Si lay about 0.1 to 0.2 eV per atom above measured ones, but those of Pt's alloys with Cr or Fe (CrPt₃, FePt, FePt₃ and Fe₃Pt) lay about as far below.", "r²SCAN can give a metal moments that are too large, or that the real one lacks, and can choose the wrong order."], "values": {"formation_energy_eV_per_atom": -0.494, "energy_above_hull_meV_per_atom": 0, "cohesive_energy_eV_per_atom": 6.1, "band_gap_eV": 0.0, "states_at_fermi_level_per_eV_per_atom": 0.27, "unenhanced_sommerfeld_coefficient_mJ_per_K2_per_mol_of_atoms": 0.65, "density_g_per_cm3": 14.07, "volume_Å3_per_atom": 12.83, "magnetic_order": "antiferromagnetic", "kind_of_order_is_decided_in_this_method": true, "net_moment_μB_per_formula_unit": 0.0, "formation_energy_with_spin_orbit_eV_per_atom": -0.475, "band_gap_with_spin_orbit_eV": 0.0, "states_at_fermi_level_with_spin_orbit_per_eV_per_atom": 0.27, "dimensions_of_bonding": 3, "is_polar": false, "nearest_neighbours_Å": {"Ir–B": 2.16, "Fe–Ir": 2.57, "Mg–B": 2.62}, "neighbours": {"Mg": "3 B (1 at 2.62 and 2 at 2.87 Å), 10 Ir (2 at 2.76, 4 at 2.80 and 4 at 2.93 Å) and 2 Mg at 2.92 Å", "Fe": "8 Ir at 2.57 Å and 2 Fe at 2.92 Å", "Ir1": "4 B at 2.22 Å, 4 Mg at 2.76 Å and 6 Ir (4 at 2.76 and 2 at 2.92 Å)", "Ir2": "2 B at 2.16 Å (85° apart), 2 Fe at 2.57 Å, 6 Ir at 2.76 to 2.99 Å and 4 Mg (2 at 2.80 and 2 at 2.93 Å)", "B": "6 Ir (4 at 2.16 and 2 at 2.22 Å) and 3 Mg (1 at 2.62 and 2 at 2.87 Å)"}, "shortest_distances_of_other_pairs_Å": {"Mg–Fe": 3.45}, "lowest_mixture_of_other_formulas": [{"formula": "Mg6Ir11B6", "space_group": "Pmmm", "share_of_atoms": 0.767, "formation_energy_eV_per_atom": -0.522, "structure_is_by_analogy": true}, {"formula": "FeIr", "space_group": "Pm-3m", "share_of_atoms": 0.189, "formation_energy_eV_per_atom": -0.2, "structure_is_by_analogy": true}, {"formula": "FeIr7", "space_group": "Fm-3m", "share_of_atoms": 0.044, "formation_energy_eV_per_atom": -0.071, "structure_is_from": "Alexandria"}], "energy_above_that_mixture_meV_per_atom": -52}, "structure": {"cell": {"a": 9.375, "c": 2.919}, "sites": [["Mg", "4g", 0.1766, 0.6766, 0], ["Fe", "2a", 0, 0, 0], ["Ir", "2c", 0, 0.5, 0.5], ["Ir", "8j", 0.0711, 0.2141, 0.5], ["B", "4g", 0.3742, 0.8742, 0]], "relaxed_in": "r²SCAN", "before_relaxation": {"source": "a calculated one from the Materials Project", "space_group": "P4/mbm", "cell": {"a": 9.459, "c": 2.923}, "sites": [["Mg", "4g", 0.1762, 0.6762, 0], ["Fe", "2a", 0, 0, 0], ["Ir", "2c", 0, 0.5, 0.5], ["Ir", "8j", 0.0707, 0.214, 0.5], ["B", "4g", 0.374, 0.874, 0]]}}, "notes_on_the_results": {"notes": ["The formation energy is relative to hcp Mg, ferromagnetic bcc Fe, fcc Ir and α-rhombohedral B.", "The relaxed crystal is itself among the listed phases, one from the Materials Project, and the Materials Project or the COD lists a sample in its space group.", "Its electrons could fill whole bands, but these overlap the next by at least 1.53 eV."]}, "run_times": {"relaxation_and_ground_state": ["Our DFT code, r²SCAN single point, 2 runs (20 atoms): 14 s (32 k-points, spin-polarised) and 18 s (162 k-points, light settings) on 4 vCPUs (AMD EPYC).", "Our DFT code, r²SCAN single point, 14 runs (spin-polarised): from 8 s (20 atoms, 162 k-points, light settings) to 76 s (40 atoms, 180 k-points) on 16 vCPUs (AMD EPYC), summing to 6.9 min.", "Our DFT code, r²SCAN relaxation, 4 runs (spin-polarised): from 20 s (20 atoms, 144 k-points, 5 steps) to 2.0 min (40 atoms, 180 k-points, 4 steps) on 16 vCPUs (AMD EPYC), summing to 3.8 min.", "Our DFT code, r²SCAN single point with band energies (40 atoms, 180 k-points, bands at 107 k-points, spin-polarised): 2.5 min on 16 vCPUs (AMD EPYC).", "Our DFT code, r²SCAN single point with density of states (40 atoms, 48 k-points, 384-point k-mesh for the density of states, spin-polarised): 88 s on 16 vCPUs (AMD EPYC).", "Our DFT code, r²SCAN+SOC single point with density of states (40 atoms, 48 k-points, 384-point k-mesh for the density of states): 39 min on 16 vCPUs (AMD EPYC).", "Together these used 14 vCPU-hours."]}}